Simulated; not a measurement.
{"material": "amorphous Zn₆₉W₁₉Sn₁₂ oxide", "nominal_atomic_percent": {"O": 60.0, "Sn": 4.8, "W": 7.6, "Zn": 27.6}, "how_its_cells_were_made": "The learned potential PET-MAD-S 1.6 cooled 6 melts of about 101 atoms (starting temperature 2300 to 3800 K) at 51 to 83 K/ps, with its pressure corrected to DFT's, to 45% of their starting temperature, and then to 300 K in a few ps. VASP, in r²SCAN+rVV10 without spin, then relaxed each glass's atoms and volume at 0 K. Springs kept the hot anions from pairing. So fast a quench leaves more disorder than a real glass has, and the composition may really crystallise or unmix.", "cell": "Number 2 of 6. One cell's values scatter about the glass's.", "atoms_in_the_cell": {"O": 59, "Sn": 5, "W": 7, "Zn": 28}, "structure": {"method": "A learned potential's quench, last relaxed in r²SCAN+rVV10 by our DFT code.", "cubic_cell_side_angstrom": 10.787, "positions_angstrom": {"O": [[5.6, 4.58, 10.57], [7.31, 8.9, 5.77], [2.91, 4.21, 4.46], [2.67, 9.52, 6.49], [9.57, 2.18, 3.94], [6.97, 3.34, 4.53], [9.94, 2.42, 0.47], [7.98, 6.21, 7.13], [0.36, 10.04, 10.32], [2.99, 5.3, 6.97], [10.6, 7.02, 2.73], [9.82, 5.72, 0.82], [3.13, 6.3, 9.56], [10.11, 10.6, 2.06], [1.09, 4.75, 10.31], [5.99, 3.84, 7.8], [5.37, 4.95, 2.86], [5.32, 0.32, 7.44], [1.63, 1.55, 3.13], [8.91, 8.29, 0.79], [0.91, 3.79, 8.06], [3.02, 5.43, 1.61], [1.42, 1.47, 0.11], [5.81, 9.68, 9.8], [8.27, 4.04, 9.49], [0.7, 4.19, 2.52], [5.16, 7.84, 7.78], [10.77, 9.81, 7.28], [3.01, 8.14, 3.04], [10.44, 1.43, 8.65], [4.91, 7.71, 0.7], [8.12, 7.97, 3.27], [8.72, 3.09, 6.58], [7.26, 5.91, 1.55], [10.76, 4.91, 5.61], [3.52, 10.23, 1.07], [1.12, 9.68, 4.2], [2.62, 0.92, 8.45], [4.06, 2.39, 5.99], [8.63, 5.21, 3.42], [0.82, 1.57, 5.73], [6.67, 10.37, 2.14], [9.79, 7.91, 5.88], [6.33, 1.81, 9.67], [4.38, 2.18, 2.57], [3.0, 8.97, 9.33], [0.76, 6.67, 8.08], [1.85, 7.41, 5.26], [4.72, 8.11, 5.14], [9.22, 10.58, 5.02], [6.65, 0.72, 4.47], [8.26, 9.07, 8.21], [8.49, 0.23, 10.26], [7.23, 2.98, 1.86], [5.92, 5.52, 5.55], [1.33, 7.67, 0.64], [8.13, 0.47, 7.11], [3.44, 3.56, 9.01], [3.8, 10.55, 4.28]], "Sn": [[0.06, 0.54, 3.9], [8.19, 1.65, 5.35], [6.37, 7.25, 6.39], [6.96, 0.0, 8.72], [1.07, 5.76, 1.35]], "W": [[3.18, 8.83, 4.65], [6.56, 3.59, 9.47], [10.25, 0.87, 10.28], [7.04, 4.31, 3.0], [8.74, 6.89, 1.96], [2.35, 4.97, 8.63], [9.07, 9.45, 6.67]], "Zn": [[2.41, 2.39, 4.87], [7.21, 9.59, 3.94], [3.58, 3.91, 2.66], [0.16, 8.0, 4.29], [7.41, 4.5, 6.42], [4.17, 1.97, 7.89], [4.42, 4.35, 5.73], [4.74, 7.74, 9.59], [3.23, 0.64, 2.49], [10.65, 3.13, 6.61], [1.31, 8.17, 6.99], [9.89, 6.16, 6.9], [3.11, 8.29, 1.14], [9.96, 4.24, 10.36], [0.09, 9.0, 1.26], [0.9, 2.57, 1.6], [4.89, 5.86, 1.12], [8.34, 10.15, 1.28], [5.02, 0.78, 5.5], [1.8, 5.49, 5.29], [10.18, 4.11, 3.92], [1.49, 0.29, 7.02], [6.1, 1.42, 2.59], [1.66, 2.42, 9.24], [2.54, 10.66, 10.2], [4.14, 9.58, 7.83], [5.42, 9.66, 0.86], [1.52, 7.76, 9.51]]}}, "density": {"method": "The volume that VASP's r²SCAN+rVV10 gave after the learned potential's quench.", "known_error": "It was 4% from the measured density (root mean square) in 45 oxide glasses and dense films.", "g_per_cm3": 6.16}, "thermal_conductivity": {"method": "Calculated by the harmonic theory of Allen and Feldman, in r²SCAN+rVV10 without spin, by our plane-wave PAW DFT code. That relaxed the cell's atoms again at its volume, to 0.003 eV/Å, and found its force constants by perturbation theory, at 500 eV and Γ. They were interpolated to 4×4×4 wavevectors, with the long-ranged forces of the Born charges. A mode's diffusivity sums its couplings to the others by the heat flux, and we gave that sum's delta function a Gaussian's standard deviation of 0.98 meV, which is four spacings of the lower half of the modes. The modes have Bose–Einstein statistics, and the structure is frozen at every temperature. Anharmonicity, the long free paths of sound waves, any electrons' heat and a film's interfaces are left out.", "known_error": "It usually reads low, and it failed its check on films. For about 55 bulk oxide glasses at room temperature, it gave a median 0.8 of the measured value, and 0.65 to 1.1 for eight in ten. About a quarter of those were measured as diffusivities, which we multiplied by our own heat capacities. For 19 oxide and nitride films the median was 0.8 too, but that range was 0.5 to 1.6, and it predicted the changes between one laboratory's films no better than assuming none. In–Zn and In–Ga–Zn oxides read 0.45 to 0.75, and no oxide of Hf or Zr could be checked. Other temperatures are nearly unchecked, and the cold values can be much lower still, as Si₃N₄'s was at 100 K.", "at_300_k_w_per_m_k": 0.668, "along_x_y_and_z_at_300_k_w_per_m_k": [0.673, 0.733, 0.598], "by_temperature_w_per_m_k": {"100 K": 0.398, "150 K": 0.51, "200 K": 0.584, "250 K": 0.634, "300 K": 0.668, "400 K": 0.71, "500 K": 0.734, "600 K": 0.747}}, "dielectric_response": {"method": "Perturbation theory in r²SCAN+rVV10 by our DFT code, on a shifted 2×2×2 mesh, with the ions' part from the harmonic modes at Γ. One soft mode can dominate that part in a cell.", "known_error": "These weren't themselves checked against measurements. In 356 oxide cells both constants were a median 2% above those of a method in VASP, whose static constant erred by about 25% against measured oxides. That one was 1.6 to 1.8 times too high for five of nine films with much La or Zr, and only 0.4 to 0.6 of the four highest measured constants, those of Nb₂O₅, SrTa₂O₆, LaLuO₃ and a bismuth borate.", "electronic_dielectric_constant": 4.09, "static_dielectric_constant": 14.2, "mean_born_charges_e": {"O": -2.04, "Sn": 4.15, "W": 5.44, "Zn": 2.19}}, "run_times": ["r²SCAN+rVV10 relaxation, perturbation theory with a field and Allen–Feldman sums in our DFT code (99 atoms): 570 s on 16 vCPUs (AMD EPYC)."]}